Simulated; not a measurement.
{"formula": "Hf4C2TeS", "space_group": "P-6m2", "property": "orbital make-up of the electronic states", "method": {"name": "r²SCAN, with Löwdin's projections of the states", "program": "our DFT code", "known_error": "In our tests on 61 crystals, our DFT code and VASP agreed within 0.05 eV on a centre and 1 point on a share nine times in ten, but another choice of orbitals often changes a share by 10 to 60% of itself, and typically moves a centre by 0.1 eV, or by 0.3 for an early metal's d and 0.7 for a metal's p."}, "notes": ["Our DFT code projects the states on free atoms' orbitals, made orthogonal by Löwdin's method, and our own script averages over energy, so counts and shares are approximate.", "A shell's centre is the mean energy of the middle 80% of its filled states, over all its element's atoms, and its marks are the means around their 10% and 90% points. Its count includes its share of the bonds, so a formally empty shell has one too.", "Energies are from the Fermi level, and states are counted down to −17 eV. A shell may have gaps between its marks, so its centre is a mean and needn't be a level. Weight in a distant band can pull a mark far out, and the centre too.", "Densities of states are of both spins, and are converged to about 5%, except beside narrow peaks and in dips. Those at the Fermi level are averaged over about 0.1 eV, so beside a steep edge they take in its tail.", "The rest of the states lies in shells that aren't named, such as most elements' outer s, or in no orbital, as between the atoms. Most metals' empty p shells aren't projected on, so their neighbours' counts and shares take in part of that weight.", "These states are calculated without spin–orbit coupling, which would split Hf 5d and Te 5p."], "structure": {"cell": {"a": 3.45, "c": 12.562}, "sites": [["Hf", "2g", 0, 0, 0.3569], ["Hf", "2h", "1/3", "2/3", 0.1707], ["C", "2i", "2/3", "1/3", 0.2649], ["Te", "1a", 0, 0, 0], ["S", "1d", "1/3", "2/3", 0.5]], "relaxed_in": "r²SCAN", "starting_structure": "a calculated one from the Open Quantum Materials Database"}, "values": {"filled_shells": {"Hf 5d": {"electrons_per_atom": 3.0, "centre_eV": -3.99, "lower_mark_eV": null, "upper_mark_eV": -0.9}, "C 2p": {"electrons_per_atom": 3.4, "centre_eV": -4.02, "lower_mark_eV": -5.8, "upper_mark_eV": -3.1}, "Te 5s": {"electrons_per_atom": 1.6, "centre_eV": -12.93, "lower_mark_eV": -14.3, "upper_mark_eV": -9.2}, "Te 5p": {"electrons_per_atom": 4.3, "centre_eV": -4.59, "lower_mark_eV": -7.0, "upper_mark_eV": -1.6}, "S 3p": {"electrons_per_atom": 4.6, "centre_eV": -5.59, "lower_mark_eV": -7.3, "upper_mark_eV": -3.5}}, "states_at_the_fermi_level_per_eV_per_atom": 0.17, "mean_states_per_eV_per_atom_in_ranges_from_the_fermi_level": {"−1.5 to 0 eV": 0.28, "−0.3 to 0 eV": 0.15, "0 to 0.3 eV": 0.2, "0 to 1.5 eV": 0.36}, "shares_at_the_fermi_level_percent": {"Hf 5d": 86, "C 2p": 5, "Te 5p": 2, "S 3p": 2, "the rest": 5}, "states_at_the_fermi_level_per_eV_per_atom_of_its_element": {"Hf 5d": 0.28, "C 2p": 0.03, "Te 5s": 0.006, "Te 5p": 0.033, "S 3p": 0.021}}, "ground_state": {"method": "r²SCAN", "program": "our DFT code", "energy_above_hull_meV_per_atom": 26, "magnetic_order": "none"}, "notes_on_the_results": {"notes": ["Part of Hf 5d lies far down, among the s bands, which pull its lower mark down to −10.2 eV, so that isn't given as a value.", "Within 1.5 eV of the Fermi level the density of states, per eV and atom and averaged over about 0.1 eV, is highest (0.44) at +0.75 eV. Within 1.5 eV of the Fermi level it is lowest (0.14) at −0.25 eV."]}, "run_times": {"this_property": ["Our DFT code, r²SCAN single point with density of states (8 atoms, 432 k-points, 2,904-point k-mesh for the density of states): 70 s on 4 vCPUs (AMD EPYC)."]}}